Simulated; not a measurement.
{"what": "The passage of one Cd atom through monolayer 1H-MoTe₂ with one Te vacancy in the upper face.", "series": ["Metals through monolayer 1H-MoTe₂ with one Te vacancy in the upper face (the metal changes)", "Cd through openings in monolayer 1H-MoTe₂ (the opening changes)", "Cd through sheets with one chalcogen vacancy in the upper face (the sheet changes)"], "method": "Plane-wave PAW DFT in our DFT code, with a smooth cutoff about 450 eV, Gaussian smearing of 0.01 eV, a dipole correction and a search for lower electronic states at each minimum and top. Structures, and every value that names no other method, are from r²SCAN+rVV10 on Γ alone, at its own lattice constant. The values of HSE06+rVV10, rev-vdW-DF2, RPBE are single points at those structures, and not their own minima or saddles. HSE06's rVV10 has our DFT code's own fitted damping. RPBE has no dispersion. Each value under energies includes the change that r²SCAN+rVV10 gave on a Γ-centred 3×3 k-mesh. The periodic cell is neutral, with one guest, and the sheet free-standing, with no substrate, metal film or field. Energies are static, with no zero-point or thermal terms, and with collinear spin and no spin–orbit coupling.", "search": "The learned potential PET-MAD-S 1.6 proposed the structures: it dropped the atom on up to ten spots of each face (or of one, where they're alike) and put it at 16 random places in the sheet, all within 2.6 Å of the defect's middle, and relaxed 14 ways through, of which 2 had their minima relaxed in DFT. The minima and tops given here were then relaxed in r²SCAN+rVV10, with every atom free and the cell fixed, the tops by a climbing elastic band. The atom was also dropped into the widest channel in r²SCAN+rVV10 itself. The path is the lowest over all those hops, which may be joined through copies by symmetry. Hops that looked far lower than the highest weren't climbed. No path was tried on which the atom stays behind in place of one of the sheet's, so a lower route may exist.", "lab_check": "The barriers are unchecked, as we found no measured one for a metal's passage through a known opening. Against related measurements, mostly on supported sheets or bulk crystals, r²SCAN+rVV10 missed two of our marks. Taking a top under the free atom's energy plus 0.3 eV as passable, it gave 4 of 5 reported outcomes (3 of them inferred with DFT's help), but not the only one that was blocked, Au at bilayer silica. For K on graphene it gave a binding 46% (0.46 eV) stronger, and a height just over 7% lower, than those on graphite, against marks of 25% and 7%. It met our marks on 6 bond lengths in graphene's holes (1.2% off on average; 4 are EXAFS fits of N-doped carbon powders) and on adatoms' sites and magnetism (5 of 6 right, but not Co's site).", "known_errors": "The search can miss a lower path or minimum. A second one, with other random starts and twice the effort, moved 5 of 58 random cases' barriers by over 0.1 eV: one down by 0.4 eV (53%), and four up by 8 to 14%. Another learned potential led DFT to a barrier over 0.1 eV lower in 2 of 27 (by 4 to 5%), and to such a deeper minimum in 1 of 28 (by 7% of its binding). Cells about twice as large moved 10 barriers by 0.05 eV on average (1.5% of their mean, but 45% of the smallest), and their binding energies by up to 7%, though the cases that depend most on the k-mesh weren't among them. In 4 cases VASP, on the same structures, differed by up to 0.02 eV in the barrier (at most 8%) and up to 0.13 eV in the binding energy (29% of that one).", "definitions": "A minimum counts if the guest has pulled none of the sheet's atoms from its place and lies within 3.4 Å of the defect's axis, or else only where no other was found. A landing is the lowest such one that an atom dropped from that side relaxed into, which can lie within the sheet, or at which the proposed paths stopped at over 2.3 Å from the middle on that side, if the way from there has the same top. A barrier is the path's top over that landing, so it leaves out the energy to get away again afterwards. The binding energy is the free atom's and the empty sheet's, less that of the deepest minimum that counts, which needn't lie on the path. A height is over the sheet's middle plane, as that lies about the atom. The solid metal is hcp Cd.", "empty_sheet": {"cell": "Mo21Te41", "unstrained_lattice_constant_A": 3.54, "faces_are_alike": false, "widest_straight_channel_radius_to_the_nuclei_A": 1.93, "cell_moment_muB": {"r²SCAN+rVV10": 0.0, "HSE06+rVV10": 0.0, "rev-vdW-DF2": 0.0, "RPBE": 0.0}, "highest_filled_and_lowest_empty_level_from_the_upper_vacuum_eV": {"r²SCAN+rVV10": [-5.1, -4.12], "HSE06+rVV10": [-5.35, -3.97]}, "about": "This is the lowest form that was found from starts near the plain cut. One whose atoms have hopped to other sites could be lower.", "largest_move_as_the_opening_relaxed_A": 0.22}, "free_atom_moment_muB": {"r²SCAN+rVV10": 0.0, "HSE06+rVV10": 0.0, "rev-vdW-DF2": 0.0, "RPBE": 0.0}, "outcome": "In r²SCAN+rVV10 the cell's moment is 2 μB at the upper landing and 0 at the top, so the barrier assumes that the spin changes freely on the way.", "energies": {"barrier_from_above_eV": {"r²SCAN+rVV10": 3.37, "HSE06+rVV10": 3.33, "rev-vdW-DF2": 3.2, "RPBE": 3.16}, "barrier_from_below_eV": {"r²SCAN+rVV10": 2.1, "HSE06+rVV10": 1.69, "rev-vdW-DF2": 2.48, "RPBE": 2.79}, "binding_energy_eV": {"r²SCAN+rVV10": 1.5, "HSE06+rVV10": 1.91, "rev-vdW-DF2": 0.88, "RPBE": 0.23}, "top_over_the_free_atom_eV": {"r²SCAN+rVV10": 1.86, "HSE06+rVV10": 1.42, "rev-vdW-DF2": 2.32, "RPBE": 2.93}, "deepest_minimum_over_the_solid_metal_eV": {"r²SCAN+rVV10": -0.18}, "top_over_the_solid_metal_eV": {"r²SCAN+rVV10": 3.19}, "deepest_minimum_over_an_adatom_on_the_perfect_sheet_eV": {"r²SCAN+rVV10": -1.26, "HSE06+rVV10": -1.63, "rev-vdW-DF2": -0.71, "RPBE": -0.37}, "top_over_an_adatom_on_the_perfect_sheet_eV": {"r²SCAN+rVV10": 2.11, "HSE06+rVV10": 1.7, "rev-vdW-DF2": 2.49, "RPBE": 2.79}}, "agreement": {"barrier_from_above": "The 4 functionals span 0.21 eV (6% of r²SCAN+rVV10's value), and agree on the sign.", "binding_energy": "The 4 functionals span 1.68 eV (112% of r²SCAN+rVV10's value), and agree on the sign.", "top_over_the_free_atom": "The 4 functionals span 1.51 eV (81% of r²SCAN+rVV10's value), and agree on the sign."}, "rates": {"about": "log₁₀ of the passages a second of an atom at the upper landing, by Arrhenius's law with an assumed, and not calculated, attempt frequency of 10¹³ per second. It leaves out getting away on the far side, and the atom's leaving by easier ways.", "at_100_C": {"r²SCAN+rVV10": -32.5, "HSE06+rVV10": -32.0, "rev-vdW-DF2": -30.2, "RPBE": -29.7, "spread_in_decades": 2.8}, "at_400_C": {"r²SCAN+rVV10": -12.2, "HSE06+rVV10": -11.9, "rev-vdW-DF2": -11.0, "RPBE": -10.7, "spread_in_decades": 1.6}}, "landing_from_above": {"height_A": 1.82, "nearest_neighbours_A": {"Mo": [2.82, 2.82, 2.82]}, "guest_hirshfeld_moment_muB": 0.13, "guest_bader_charge_e": 0.25, "largest_move_of_a_sheet_atom_A": 0.24, "cell_moment_muB": {"r²SCAN+rVV10": 2.0, "HSE06+rVV10": 2.0, "rev-vdW-DF2": 2.0, "RPBE": 2.0}, "highest_filled_and_lowest_empty_level_from_the_upper_vacuum_eV": {"r²SCAN+rVV10": [-4.85, -4.02], "HSE06+rVV10": [-5.18, -3.87]}}, "landing_from_below": {"height_A": -4.82, "nearest_neighbours_A": {"Te": [3.63, 3.63, 3.65]}, "guest_hirshfeld_moment_muB": 0.0, "guest_bader_charge_e": 0.05, "largest_move_of_a_sheet_atom_A": 0.03, "cell_moment_muB": {"r²SCAN+rVV10": 0.0, "HSE06+rVV10": 0.0, "rev-vdW-DF2": 0.0, "RPBE": 0.0}, "highest_filled_and_lowest_empty_level_from_the_upper_vacuum_eV": {"r²SCAN+rVV10": [-5.1, -4.13], "HSE06+rVV10": [-5.35, -3.98]}}, "top_of_the_path": {"height_A": -2.68, "nearest_neighbours_A": {"Te": [2.63, 2.7, 2.71]}, "guest_hirshfeld_moment_muB": 0.01, "guest_bader_charge_e": 0.46, "sheet_bonds_opened": ["Mo–Te from 2.71 to 4.81 Å"], "sheet_bonds_made": ["Mo–Mo from 3.50 to 2.73 Å", "Mo–Te from 4.31 to 2.86 Å", "Mo–Te from 4.35 to 2.97 Å"], "largest_move_of_a_sheet_atom_A": 1.39, "cell_moment_muB": {"r²SCAN+rVV10": 0.0, "HSE06+rVV10": 0.0, "rev-vdW-DF2": 0.0, "RPBE": 0.0}, "highest_filled_and_lowest_empty_level_from_the_upper_vacuum_eV": {"r²SCAN+rVV10": [-4.8, -4.35], "HSE06+rVV10": [-5.1, -4.33]}, "energy_of_bending_the_sheet_alone_eV": 2.92}, "path": {"about": "From above to below, in r²SCAN+rVV10, without the finer mesh. Energies count from the landing from above, and the images' include the smearing's entropy.", "steps": [{"minimum_eV": 0.0, "height_A": 1.82, "nearest_neighbours_A": {"Mo": [2.82, 2.82, 2.82]}}, {"hop": "climbed", "top_eV": 1.99, "images_height_A": [1.82, 1.95, 1.88, 1.73, 1.6], "images_eV": [0.0, 0.79, 1.99, 1.81, 1.69], "images_cell_moment_muB": [2.0, 2.0, 0.0, 0.0, 0.0]}, {"minimum_eV": 1.69, "height_A": 1.6, "nearest_neighbours_A": {"Mo": [2.75, 2.83], "Te": [2.79, 3.02]}}, {"hop": "climbed", "top_eV": 3.28, "images_height_A": [1.6, 0.81, -0.26, -0.66, -1.55, -2.68, -3.82, -4.73, -4.82], "images_eV": [1.69, 2.16, 2.75, 3.02, 3.16, 3.28, 3.14, 1.26, 1.23], "images_cell_moment_muB": [0.0, 0.0, 0.0, 0.0, 0.0, 0.0, 0.0, 0.0, 0.0]}, {"minimum_eV": 1.23, "height_A": -4.82, "nearest_neighbours_A": {"Te": [3.63, 3.63, 3.65]}}], "crosses_this_far_from_the_axis_A": 2.0, "higher_paths_tops_eV": [3.55]}, "structures": {"about": "Cartesian positions in Å, from r²SCAN+rVV10, of the guest and of 24 of the sheet's atoms about its way.", "cell": [[15.928, 3.065, 0.0], [-10.619, 12.261, 0.0], [0.0, 0.0, 18.0]], "empty": ["Mo -1.62 0.94 -0.09", "Te 0.00 0.00 -2.02", "Te -1.71 2.95 1.76", "Te -1.78 3.03 -1.82", "Mo 3.49 -2.02 -0.03", "Mo 1.62 0.93 -0.09", "Te 3.41 0.00 1.76", "Te 3.51 0.03 -1.82", "Mo 0.00 4.03 -0.03", "Te 1.71 2.94 1.76", "Te 1.78 3.02 -1.81", "Te -5.26 -3.04 1.79", "Mo -1.76 -5.09 0.01", "Te -0.01 -6.11 1.82", "Te 0.00 -6.14 -1.76", "Mo -3.49 -2.02 -0.03", "Te -1.70 -2.95 1.76", "Te -1.73 -3.06 -1.82", "Te -3.40 0.01 1.76", "Te -3.51 0.03 -1.81", "Mo 1.75 -5.08 0.02", "Mo -0.01 -1.87 -0.09", "Te 1.69 -2.94 1.76", "Te 1.72 -3.06 -1.81"], "landing_from_above": ["Cd 0.00 0.00 1.81", "Mo -1.83 1.06 -0.07", "Te 0.00 0.00 -1.78", "Te -1.75 3.03 1.80", "Te -1.78 3.09 -1.84", "Mo 3.50 -2.02 -0.01", "Mo 1.83 1.05 -0.07", "Te 3.50 0.00 1.80", "Te 3.56 0.00 -1.84", "Mo 0.00 4.04 -0.01", "Te 1.75 3.03 1.80", "Te 1.78 3.09 -1.84", "Te -5.30 -3.06 1.77", "Mo -1.79 -5.08 0.01", "Te 0.00 -6.12 1.78", "Te 0.00 -6.13 -1.76", "Mo -3.50 -2.02 -0.01", "Te -1.75 -3.03 1.80", "Te -1.78 -3.08 -1.84", "Te -3.50 0.00 1.80", "Te -3.56 0.00 -1.84", "Mo 1.79 -5.08 0.01", "Mo 0.00 -2.11 -0.07", "Te 1.75 -3.03 1.80", "Te 1.78 -3.08 -1.84"], "landing_from_below": ["Cd 0.00 -2.24 -4.90", "Mo -1.62 0.94 -0.09", "Te 0.00 0.01 -2.03", "Te -1.71 2.95 1.76", "Te -1.78 3.03 -1.82", "Mo 3.49 -2.01 -0.03", "Mo 1.63 0.93 -0.09", "Te 3.41 0.00 1.76", "Te 3.52 0.03 -1.82", "Mo 0.00 4.03 -0.03", "Te 1.71 2.93 1.76", "Te 1.79 3.02 -1.81", "Te -5.26 -3.04 1.79", "Mo -1.76 -5.09 0.01", "Te -0.01 -6.11 1.82", "Te 0.00 -6.14 -1.77", "Mo -3.49 -2.01 -0.03", "Te -1.69 -2.95 1.75", "Te -1.75 -3.07 -1.83", "Te -3.40 0.01 1.76", "Te -3.51 0.04 -1.81", "Mo 1.75 -5.09 0.02", "Mo -0.01 -1.88 -0.12", "Te 1.68 -2.94 1.75", "Te 1.74 -3.06 -1.82"], "top_of_the_path": ["Cd -0.12 -2.23 -2.93", "Mo -1.83 1.11 -0.15", "Te -0.06 0.31 -1.96", "Te -1.73 2.96 1.81", "Te -1.83 3.17 -1.84", "Mo 3.78 -2.23 0.06", "Mo 1.62 1.31 -0.11", "Te 3.14 -0.09 1.75", "Te 3.40 -0.08 -1.70", "Mo -0.03 4.07 0.00", "Te 1.67 3.07 1.88", "Te 1.77 3.25 -1.90", "Te -5.23 -3.00 1.73", "Mo -1.79 -5.10 -0.18", "Te -0.08 -6.04 1.77", "Te 0.03 -6.18 -1.83", "Mo -3.62 -1.98 -0.23", "Te -1.25 -2.61 0.98", "Te -2.41 -3.38 -2.35", "Te -3.45 -0.06 1.69", "Te -3.64 0.08 -1.92", "Mo 1.84 -5.29 0.03", "Mo 1.23 -1.25 -0.04", "Te 1.89 -3.19 1.80", "Te 2.09 -3.29 -1.78"]}, "run_times": ["relaxation with r²SCAN+rVV10 in our DFT code (3 atoms): 9 s on 8 vCPUs (AMD EPYC).", "starting structures, relaxed by the learned potential PET-MAD-S 1.6 (62 atoms): 33 s on 4 vCPUs (AMD EPYC).", "r²SCAN+rVV10 relaxations in our DFT code, with searches for lower electronic states, 24 runs (62 to 63 atoms): 121 to 3,567 s each on 16 vCPUs (AMD EPYC, AMD EPYC 9755, Intel Xeon).", "a search for resting places and paths, by the learned potential PET-MAD-S 1.6 (63 atoms): 1,049 s on 8 vCPUs (AMD EPYC).", "r²SCAN+rVV10 climbing elastic band in our DFT code, with a search for lower electronic states at its top, 4 runs (63 atoms): 1,386 to 5,737 s each on 16 vCPUs (AMD EPYC, AMD EPYC 9755, Intel Xeon).", "single points in our DFT code, with searches for lower electronic states, by r²SCAN+rVV10, rev-vdW-DF2, RPBE, 5 runs (1 to 63 atoms): 18 to 1,450 s each on 16 vCPUs (AMD EPYC, AMD EPYC 9755, Intel Xeon).", "HSE06+rVV10 single point in our DFT code, started from r²SCAN+rVV10's, with searches for lower electronic states, 3 runs (63 atoms): 47 to 137 s each on one H100.", "single points in our DFT code, with searches for lower electronic states, by r²SCAN+rVV10 (62 atoms): 1,357 s on 16 vCPUs (Intel Xeon).", "HSE06+rVV10 single point in our DFT code, started from r²SCAN+rVV10's, with searches for lower electronic states, 2 runs (1 to 62 atoms): 13 to 49 s each on one H200.", "r²SCAN+rVV10 relaxation of the solid metal in our DFT code (2 atoms): 8 s on 8 vCPUs (AMD EPYC)."]}